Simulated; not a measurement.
{"formula": "SrScNpO6", "space_group": "P-31c", "property": "Bader charges", "method": {"name": "r²SCAN, with Bader's analysis of the density", "program": "our DFT code", "known_error": "In our tests on over 100 crystals, our DFT code's and VASP's mean charges of an element differed by 0.01 e in the median, and by about 0.3 e at most, in perchlorates, where our DFT code's match a calculation with all the electrons."}, "notes": ["A Bader charge is not an oxidation state: in a salt it's usually smaller, and in an alloy it also counts how the atoms share the space.", "Our own script averages the atoms' charges, and gives any maximum of the density on a bond between two like atoms of a non-metal or metalloid to those atoms.", "The values leave out spin–orbit coupling.", "The remaining notes are on the crystal's structure and ground state.", "Where empty 5f levels set the gap, that in r²SCAN can be far narrower than a hybrid functional's, and we haven't tested it against measurement.", "With spin–orbit coupling a gap in r²SCAN is usually too narrow, so it needn't be nearer the real one than the gap without."], "structure": {"cell": {"a": 5.551, "c": 10.326}, "sites": [["Sr", "2b", 0, 0, 0], ["Sc", "2c", "1/3", "2/3", 0.25], ["Np", "2d", "2/3", "1/3", 0.25], ["O", "12i", 0.0127, 0.3777, 0.6458]], "relaxed_in": "r²SCAN", "starting_structure": "a calculated one from the Alexandria database"}, "values": {"mean_charges_e": {"Sr": 1.7, "Sc": 2.09, "Np": 2.9, "O": -1.12}, "mean_basin_volumes_Å3": {"Sr": 18.0, "Sc": 8.6, "Np": 13.3, "O": 16.3}}, "ground_state": {"method": "r²SCAN", "program": "our DFT code", "energy_above_hull_meV_per_atom": 73, "magnetic_order": "none"}, "run_times": {"this_property": ["Our DFT code, r²SCAN single point with Bader charges (18 atoms, 196 k-points): 31 s on 4 vCPUs (Intel Xeon)."]}}